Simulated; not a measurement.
{"formula": "CeCuMgS3", "space_group": "P2_1/m", "property": "refractive index and optical absorption", "method": {"name": "r²SCAN by independent particles, moved to HSE06's gap, without excitons, local fields, phonons or spin–orbit coupling", "program": "dft", "known_error": "We have no test on magnets, and in our tests on 54 other crystals with direct gaps over 1.2 eV, it missed the refractive index measured below the gap by 3% on average."}, "notes": ["Spin–orbit coupling, which is left out, splits a partly filled f shell, and may change the gap and this spectrum markedly.", "The onsets share the error of HSE06's gap. We have no test on such magnets, and in our tests on 44 magnetic insulators of 3d metals HSE06 missed the measured gap by 0.7 eV on average.", "Coordinates of k are in the reciprocal axes of the conventional cell.", "The remaining notes are on the crystal's structure and ground state.", "r²SCAN leaves the 4f electron of trivalent Ce at the Fermi level, which can make an insulator a metal. A partly filled 4f shell has several states in r²SCAN, and a calculation can end in one that is up to 0.1 eV per atom above the lowest.", "Beside the open 4f shell of trivalent Ce, Eu or Yb, the gap in r²SCAN usually opens at the 4f levels, and was 4 to 8 times too narrow in our tests on five oxides.", "r²SCAN can choose the wrong magnetic order, or give one to a crystal that really has none."], "caution": "Some of these results are doubtful; see the notes after them.", "values": {"refractive_index_at_long_wavelengths": 2.55, "electronic_permittivity": 6.51, "refractive_index_at_589_nm": 2.44, "refractive_index_at_589_nm_by_polarisation": {"at 3° from b": 2.14, "at 37° from a": 2.56, "at 23° from c": 2.7}, "birefringence_at_long_wavelengths": 0.235, "birefringence_at_589_nm": 0.561, "abbe_number": null, "onset_of_direct_absorption_at_1_per_μm_eV": 1.67, "onset_above_band_gap_eV": 0.07, "onset_of_direct_absorption_at_10_per_μm_eV": 2.04, "direct_absorption_at_589_nm_per_μm": 7.4, "efficiency_of_an_ideal_solar_cell_0.5_μm_thick_by_direct_absorption_percent": 26.4}, "structure": {"cell": {"a": 7.719, "b": 3.818, "c": 8.348, "beta": 103.67}, "sites": [["Ce", "2e", 0.1914, 0.25, 0.2397], ["Cu", "2e", 0.0851, 0.25, 0.585], ["Mg", "2e", 0.6614, 0.25, 0.155], ["S", "2e", 0.1011, 0.25, 0.864], ["S", "2e", 0.567, 0.25, 0.8416], ["S", "2e", 0.7665, 0.25, 0.4818]], "relaxed_in": "r²SCAN", "starting_structure": "a calculated one from the Alexandria database"}, "ground_state": {"method": "r²SCAN", "program": "dft", "energy_above_hull_meV_per_atom": 37, "magnetic_order": "ferromagnetic", "kind_of_order_is_decided_in_this_method": false}, "notes_on_the_results": {"notes": ["Every transition is moved up by 1.08 eV, which makes the least direct gap 1.62 eV, as in HSE06. That is also its band gap, to within 0.02 eV.", "The transition across r²SCAN's least direct gap, at the zone-boundary point k = (0, 0, 0.5), is weak: its Kane energy 2|p|²/m is 0.15 eV, as a mean over polarisations. The first transition at that point whose mean Kane energy is 1 eV or more lies 1.85 eV higher.", "Some polarisation reaches 1 per μm at 1.62 eV, and at 1.99 eV all of them do, a spread of 0.37 eV. The first polarisation lies at 15° from b and the last at 42° from a, 78° apart.", "Up to 9 eV, the mean ε₂, smoothed by 0.1 eV, has peaks of 1.7 at 2.0 eV, 8.3 at 7.3 eV and 7.9 at 8.6 eV.", "Light of 589 nm lies above the direct gap, so the index there is the real part of a complex one, which we haven't tested and which can change fast with the wavelength. The mean index doesn't rise from 656 nm to 486, where it is 2.88 and 2.80, so it has no Abbe number.", "Sunlight (AM1.5G) offers 25.5 mA/cm² above the band gap of 1.60 eV, of which a film 500 nm thick on a mirror, with no reflection at its front, absorbs 22.1. With only the radiative loss of a perfect absorber with that gap, a film's efficiency would be 26.4%. That is as uncertain as the absorption near the edge.", "The shift exceeds the gap that it corrects, so the strength of the absorption near the edge is uncertain. Where that absorption is strong, the index is uncertain too, even at long wavelengths. In a magnet one shift for all transitions is crude, and those within an ion's own shell, which colour many such crystals, are missing. Its magnetic order, with its orbitals, has less symmetry than the given structure, and so adds to any difference between polarisations. Domains, or warmth, would average that part out. r²SCAN misplaces the f levels of Ce, so the transitions from or to them are unreliable.", "The remaining notes are on the crystal's structure and ground state.", "The magnetic order is undecided, since the lowest states are too close to rank with confidence.", "The gap depends on the order: in r²SCAN and on the same k-points, another state, with opposed spins and no net moment, has a gap that is 0.10 eV wider.", "A distortion to a lower symmetry shifts atoms by up to 0.02 Å, which is averaged out in the structure that is given."]}, "run_times": {"this_property": ["HSE06 single point with band energies (12 atoms, 48 k-points, bands at 5 k-points, spin-polarised): 52 min on 16 vCPUs (Intel Xeon).", "r²SCAN single point with independent-particle optics, 2 runs (12 atoms, 160 k-points, spin-polarised): 5.0 min (1 k-point for the optics, 42 empty bands) and 23 min (71 empty bands, k·p interpolation between the k-points) on 16 vCPUs (Intel Xeon).", "Together these used 22 vCPU-hours."]}}